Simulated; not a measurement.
{"formula": "Ca2ZnSi2O7", "space_group": "P-42_1m", "property": "relaxed structure and ground state", "method": {"name": "r²SCAN", "program": "dft", "in_general": "The crystal is relaxed with density functional theory in a plane-wave PAW code, using r²SCAN, a meta-GGA functional, with spin. DFT starts from a learned potential's guess (PET-MAD or PET-OMat) where that lies near the starting structure, and from the starting structure too where the guess goes far. A few collinear magnetic orders are tried wherever a moment survives, and the relaxation keeps the starting symmetry unless such an order lowers it. All this is at 0 K, for perfectly ordered crystals, without zero-point energy, spin–orbit coupling, a Hubbard U or long-range dispersion forces."}, "structure": {"cell": {"a": 7.81, "c": 4.992}, "sites": [["Ca", "4e", 0.1681, 0.6681, 0.4967], ["Zn", "2a", 0, 0, 0], ["Si", "4e", 0.359, 0.859, 0.066], ["O", "2c", 0, 0.5, 0.8167], ["O", "4e", 0.3584, 0.8584, 0.746], ["O", "8f", 0.0823, 0.1852, 0.7796]], "relaxed_in": "r²SCAN", "starting_structure": "a measured one from the Crystallography Open Database", "before_relaxation": {"space_group": "P-42_1m", "cell": {"a": 7.828, "c": 5.014}, "sites": [["Ca", "4e", 0.1678, 0.6678, 0.4939], ["Zn", "2a", 0, 0, 0], ["Si", "4e", 0.3607, 0.8607, 0.0606], ["O", "2c", 0, 0.5, 0.8229], ["O", "4e", 0.36, 0.86, 0.7449], ["O", "8f", 0.0818, 0.1885, 0.7847]]}}, "values": {"volume_Å3_per_atom": 12.69, "density_g_per_cm3": 3.42, "formation_energy_eV_per_atom": -2.996, "cohesive_energy_eV_per_atom": 5.9, "band_gap_eV": 4.73, "least_direct_gap_eV": 5.01, "magnetic_order": "none"}, "measured": ["Measured at an unlisted temperature: a = 7.828 Å and c = 5.014 Å (Louisnathan, Zeitschrift für Kristallographie 130, 427, 1969; COD 9008187). The relaxed volume is 0.9% smaller. In the measured cell, the relaxed fractional coordinates put every atom within 0.04 Å of its measured place."], "notes_on_the_results": {"notes": ["Relaxed Ca₂ZnSi₂O₇: space group P-42_1m, 24 atoms in the primitive cell, 12.69 Å³ per atom, 3.42 g/cm³", "Neighbours: Ca has 8 O at 2.39 to 2.71 Å. Zn has 4 O at 1.93 Å [ZnO₄ tetrahedron]. Si has 4 O (1 at 1.60, 2 at 1.63 and 1 at 1.66 Å) [SiO₄ tetrahedron, angles 101 to 118°]. O1 has 2 Si at 1.66 Å (139° apart) and 2 Ca at 2.45 Å. O2 has 1 Si at 1.60 Å and 3 Ca (1 at 2.44 and 2 at 2.71 Å). O3 has 1 Si at 1.63 Å, 1 Zn at 1.93 Å (Si–O–Zn 117°) and 2 Ca at 2.39 and 2.67 Å. The shortest Ca–Si distance is 3.01 Å, Zn–Si 3.03 Å, Si–Si 3.11 Å, Ca–Ca 3.71 Å and Ca–Zn 3.82 Å.", "Formation energy: −2.996 eV per atom, from fcc Ca (space group Fm-3m), hcp Zn (space group P6_3/mmc), Si (space group Fd-3m) and O₂ molecules.", "Magnetism: no moments survive from a start with parallel spins.", "Band gap (r²SCAN): 4.73 eV, indirect, from Z to Γ. The least direct gap is 5.01 eV, at Γ."]}, "run_times": {"this_calculation": ["The learned potential PET-MAD, first guess at the structure, which DFT may not use (24 atoms): 10 s on 4 vCPUs (Intel Xeon).", "r²SCAN single point, 2 runs (24 atoms): 19 s (128 k-points) and 20 s (45 k-points, spin-polarised) on 4 vCPUs.", "r²SCAN relaxation (24 atoms, 45 k-points, 5 steps): 11 s on 16 vCPUs (Intel Xeon).", "r²SCAN single point with band energies (24 atoms, 45 k-points, bands at 43 k-points): 11 s on 16 vCPUs (AMD EPYC).", "r²SCAN single point with band energies, 2 runs (24 atoms, 45 k-points): 16 s (bands at 7 k-points) and 18 s (bands at 13 k-points) on 4 vCPUs (AMD EPYC).", "Together these used 11 vCPU-minutes."]}}